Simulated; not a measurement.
{"formula": "Ca2MgO3", "space_group": "P-3m1", "property": "band gap", "method": {"name": "HSE06, without phonons or spin–orbit coupling, but for the values that name the coupling", "program": "dft", "known_error": "In our tests on four oxides of alkali or alkaline-earth metals to which it gave over 4 eV, HSE06 was 1.0 to 1.7 eV narrower than the measured band gap."}, "notes": ["In hindsight, the tests on four oxides probably overstate HSE06's error by about a fifth, since for Li₂O and CaO they set its indirect gap against a measured one that is probably direct. With its direct gaps for those two, HSE06 is about 0.8 to 1.35 eV too narrow."], "values": {"band_gap_eV": 5.73, "gap_type": "indirect", "valence_top_at": "Γ", "conduction_bottom_at": "M", "least_direct_gap_eV": 6.01, "least_direct_gap_at": "Γ", "band_gap_with_spin_orbit_eV": 5.72}, "structure": {"cell": {"a": 3.257, "c": 7.999}, "sites": [["Ca", "2d", "1/3", "2/3", 0.323], ["Mg", "1a", 0, 0, 0], ["O", "1b", 0, 0, 0.5], ["O", "2d", "1/3", "2/3", 0.8536]], "relaxed_in": "r²SCAN", "starting_structure": "a calculated one from the Open Quantum Materials Database"}, "ground_state": {"method": "r²SCAN", "program": "dft", "energy_above_hull_meV_per_atom": 80, "band_gap_eV": 4.6, "magnetic_order": "none"}, "notes_on_the_results": {"notes": ["The gap with spin–orbit coupling is HSE06's, less the 0.01 eV that the coupling takes from the gap in r²SCAN on this structure."]}, "run_times": {"this_property": ["HSE06 single point with band energies (6 atoms, 72 k-points, bands at 1 k-point): 5 s on 16 vCPUs (AMD EPYC).", "r²SCAN+SOC single point with band energies (6 atoms, 144 k-points, with a search for the band edges over many further k-points): 7 s on 16 vCPUs (AMD EPYC).", "Together these used 3.2 vCPU-minutes.", "Of these, the runs added for a study of the band edges with spin–orbit coupling (methods run: r²SCAN+SOC) used 1.9 vCPU-minutes.", "A calculation may also rest on runs that weren't added for it."]}}